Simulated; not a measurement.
{"formula": "LaS", "space_group": "Fm-3m", "property": "relaxed structure and ground state", "method": {"name": "r²SCANh", "program": "dft", "in_general": "The crystal is relaxed with density functional theory in a plane-wave PAW code, using r²SCANh, a hybrid of r²SCAN with a tenth of exact exchange, with spin. DFT starts from a learned potential's guess (PET-MAD or PET-OMat) where that lies near the starting structure, and from the starting structure too where the guess goes far. A few collinear magnetic orders are tried wherever a moment survives, and the relaxation keeps the starting symmetry unless such an order lowers it. All this is at 0 K, for perfectly ordered crystals, without zero-point energy, spin–orbit coupling, a Hubbard U or long-range dispersion forces. Here r²SCAN relaxes each crystal first and searches its magnetic orders. r²SCANh then relaxes it again on a coarser k-mesh, and its energy is corrected to the usual mesh by the change that r²SCAN shows between the two. That leaves an error of about 2 meV per atom in an insulator, and up to 20 in a metal. Where both functionals give a crystal no moments and a gap of over 0.15 eV, and r²SCAN shows that the coarser mesh displaces its structure, that is corrected in the same way."}, "notes": ["r²SCANh began from r²SCAN's result, and ran on a coarser k-mesh. Its energy is corrected to the usual mesh by the change that r²SCAN shows between the two, which in a metal leaves it uncertain by 5 to 20 meV per atom."], "structure": {"cell": {"a": 5.881}, "sites": [["La", "4a", 0, 0, 0], ["S", "4b", 0.5, 0.5, 0.5]], "relaxed_in": "r²SCANh", "starting_structure": "a measured one from the Crystallography Open Database", "before_relaxation": {"space_group": "Fm-3m", "cell": {"a": 5.854}, "sites": [["La", "4a", 0, 0, 0], ["S", "4b", 0.5, 0.5, 0.5]]}}, "values": {"volume_Å3_per_atom": 25.43, "density_g_per_cm3": 5.58, "formation_energy_eV_per_atom": -2.471, "band_gap_eV": 0.0, "magnetic_order": "none"}, "measured": ["Measured at an unlisted temperature: a = 5.854 Å (High Temperature Science 2, 398, 1970; COD 1539531). The relaxed volume is 1.4% larger."], "notes_on_the_results": {"notes": ["Relaxed LaS: space group Fm-3m, 2 atoms in the primitive cell, 25.43 Å³ per atom, 5.58 g/cm³", "Neighbours: La has 6 S at 2.94 Å [LaS₆ octahedron]. S has 6 La at 2.94 Å.", "Formation energy: −2.471 eV per atom, from double hcp La (space group P6_3/mmc) and orthorhombic S₈ (space group Fddd).", "Magnetism: no moments. No lower state with moments came from a search in r²SCAN. r²SCANh wasn't started with opposed spins, with which it often opens a gap in a salt whose d levels are partly filled. So such a state may lie lower.", "r²SCAN had relaxed the crystal to 25.52 Å³ per atom.", "Band gap (r²SCANh): none, so it is a metal."]}, "run_times": {"this_calculation": ["r²SCAN single point, 6 runs (2 atoms): from 1 s (10×10×10 k-mesh, light settings) to 9 s (10×10×10 k-mesh, spin-polarised, light settings) on 4 vCPUs (Intel Xeon), summing to 21 s.", "r²SCAN relaxation, 2 runs (2 atoms): 5 s (12×12×12 k-mesh, 4 steps) and 5 s (16×16×16 k-mesh, 2 steps) on 4 vCPUs (Intel Xeon).", "r²SCAN+U single point, 8 runs: from 2 s (2 atoms, 10×10×10 k-mesh, light settings) to 11 s (2 atoms, 10×10×10 k-mesh, spin-polarised, light settings) on 4 vCPUs (AMD EPYC), summing to 47 s.", "r²SCANh relaxation (2 atoms, 1,024 k-points, 4 steps): 4.6 min on 16 vCPUs (Intel Xeon).", "Together these used 79 vCPU-minutes."]}}